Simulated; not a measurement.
{"formula": "Cs2BaU2O7", "space_group": "I4/mmm", "property": "electric field gradients and quadrupole couplings", "method": {"name": "r²SCAN+U (U = 1 eV on uranium)", "program": "dft", "known_error": "In our tests on 74 crystals, none a known magnet or with a U, 83 quadrupole couplings lay typically 10% from the measured ones, but small ones can be far off, and in four salts with nearly degenerate d orbitals Fe's Mössbauer splittings were mostly 1.6 to 3 times too large."}, "notes": ["The gradients are for atoms at rest. Vzz is the tensor's principal value of largest size. A coupling is the size of eQVzz/h, for the isotope's tabulated quadrupole moment Q (Stone, IAEA, INDC(NDS)-0833, 2021). A site's number counts its element's sites in the structure's order.", "Spin–orbit coupling is left out, which can move the gradients at and beside U. In our tests it moved some heavy elements' by next to nothing, and Bi's in Bi₂Se₃ by over half.", "The gradients are those of the magnetic state, whose order, uneven filling of the orbitals or slight distortion can give a site a gradient or an asymmetry that the structure's symmetry forbids. Where it makes a site's atoms differ, the largest is given. An NQR line leaves out the hyperfine field of that order, which would split it.", "The remaining notes are on the crystal's structure and ground state.", "The ground state's moments on uranium are the spins alone, without the orbital moments that spin–orbit coupling brings. The real moments on uranium, and their order, may be quite different, or they may vanish.", "In our tests on UO₂, CeO₂ and CeF₃, the gap in r²SCAN+U was about 1 to 3 eV too narrow (against the measured gaps in Chen and Kaltsoyannis, J. Phys. Chem. C 126, 11426, 2022; Lukens et al., Chemical Science, 2023; and Itoh et al., Journal of Luminescence, 2009).", "With spin–orbit coupling a gap in r²SCAN+U is usually too narrow, so it needn't be nearer the real one than the gap without.", "r²SCAN+U can choose the wrong magnetic order, or give one to a crystal that really has none."], "caution": "The crystal's structure or ground state is in some doubt; see the notes after the results.", "structure": {"cell": {"a": 4.405, "c": 23.786}, "sites": [["Cs", "4e", 0, 0, 0.1928], ["Ba", "2a", 0, 0, 0], ["U", "4e", 0, 0, 0.4082], ["O", "2b", 0, 0, 0.5], ["O", "4e", 0, 0, 0.3249], ["O", "8g", 0, 0.5, 0.0829]], "relaxed_in": "r²SCAN+U (U = 1 eV on uranium)", "starting_structure": "a calculated one from the Alexandria database"}, "values": {"sites": {"Cs": {"Vzz_1e21_V_per_m2": 2.0, "asymmetry": 0.0, "isotope": "133Cs", "quadrupole_coupling_size_MHz": 0.166, "highest_NQR_line_MHz": 0.036}, "Ba": {"Vzz_1e21_V_per_m2": -1.7, "asymmetry": 0.0, "isotope": "137Ba", "quadrupole_coupling_size_MHz": 9.72, "highest_NQR_line_MHz": 4.86}, "U": {"Vzz_1e21_V_per_m2": null}, "O1": {"Vzz_1e21_V_per_m2": 1.91, "asymmetry": 0.0, "Vzz_axis": "along c (towards a neighbouring U)", "isotope": "17O", "quadrupole_coupling_size_MHz": 1.18, "highest_NQR_line_MHz": 0.354}, "O2": {"Vzz_1e21_V_per_m2": -0.129, "asymmetry": 0.0, "Vzz_axis": "along c (towards a neighbouring U)", "isotope": "17O", "quadrupole_coupling_size_MHz": 0.08, "highest_NQR_line_MHz": 0.024}, "O3": {"Vzz_1e21_V_per_m2": -0.79, "asymmetry": 0.45, "Vzz_axis": "along c", "isotope": "17O", "quadrupole_coupling_size_MHz": 0.49, "highest_NQR_line_MHz": 0.142}}}, "ground_state": {"method": "r²SCAN+U", "program": "dft", "energy_above_hull_meV_per_atom": 0, "magnetic_order": "antiferromagnetic"}, "notes_on_the_results": {"notes": ["In 10²¹ V/m², Vzz comes out as −0.2 (asymmetry 0.00) at U. That isn't given as a value, since the f shell may be partly filled, and this calculation can't be relied on for which of its orbitals are filled.", "By Löwdin's projections, O1's p orbital along the axis of Vzz holds 1.52 electrons, and the two across it 1.64 each on average; O2's p orbital along the axis of Vzz holds 1.54 electrons, and the two across it 1.60 each on average; O3's p orbital along the axis of Vzz holds 1.64 electrons, and the two across it 1.59 each on average. These counts move charge from anions to cations, so they compare only between sites with like neighbours, and to about 0.03 electron. In our tests an imbalance of under 0.2 electron followed the gradient poorly.", "The remaining notes are on the crystal's structure and ground state.", "The electrons with a U may settle in several states, and this is the lowest that a search found in this cell."]}, "run_times": {"this_property": ["r²SCAN+U single point with electric field gradients (24 atoms, 100 k-points, spin-polarised): 22 s on 16 vCPUs (AMD EPYC).", "r²SCAN+U single point (24 atoms, 100 k-points, spin-polarised): 45 s on 16 vCPUs (AMD EPYC).", "Together these used 18 vCPU-minutes."]}}